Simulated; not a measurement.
{"property": "binding energies and charge levels of a defect pair", "host": "In₀.₅Ga₀.₅As, with In and Ga in alternate (001) planes (the real alloy is mostly random)", "formula": "InGaAs2", "space_group": "P-4m2", "defect": "C on a site of As next to an interstitial H", "symbol": "C_As–H_i", "method": "The defects' values and the gaps are calculated by DFT, and not measured. The main ones are the hybrid HSE06's, with r²SCAN's beside them where those were obtained. The program is the DFT code (and for some runs version 0.2.0), a plane-wave PAW code, at 420 eV, with one mean-value k-point in each supercell. In every functional the cell is held at r²SCAN's lattice, and the host's sites and the distances between them are r²SCAN's. At each charge r²SCAN relaxed many starts in the small cell (sites, bonds made or broken, spins and random moves), and the best of those in the main cell. HSE06 then relaxed the best few at the charges that might be stable, with further starts where a carrier might settle on one atom. In the main cell the lowest states' energies add r²SCAN's change from that k-point to a 2×2×2 mesh. Charged cells have Kumagai and Oba's correction (Phys. Rev. B 89, 195205), by our own code, with the static permittivity. Band edges are the perfect crystal's in the same functional, a hybrid's from a coarse mesh plus r²SCAN's change to a fine one, and they aren't shifted to the measured gap. As a check of the size, r²SCAN's lowest structures were relaxed again in the large cell. There is no spin–orbit coupling, dispersion term or vibrational energy. Each run's spin is collinear and fixed. Open shells with no net spin were tried only on dangling bonds in a covalent crystal, or where some moments had turned over by themselves. Holes on separate anions were mostly tried only with parallel spins, so their net spin is undecided.", "known_error": "Against 60 measured levels of pairs, most of them in Si and none a deep one in an oxide, this method's HSE06 missed by 0.09 eV on average and by at most 0.42, so close levels or spins may be in the wrong order, and 14 of the 60 came out metastable or at or beyond a band's edge. Against 18 measured binding energies HSE06 missed by 0.21 eV on average and by at most 0.74, nearly always binding too strongly. Other functionals' values weren't checked against measurements. Levels in wide-gap oxides and nitrides are probably less sure, since they move with the share of exact exchange. The large cell moved about 95% of r²SCAN's levels and bindings by 0.09 eV or less, though it tends to move a layered host's further. Searching 61 defects again, with three times the random moves, found a lower state in HSE06 for 5 of them, by 0.2 to 0.5 eV, and at 7 of 183 stable charges.", "definitions": "The two parts are nearest neighbours of their kinds of site, and an interstitial lies beside its partner or on an atom beside it. A binding energy is the separate parts' energy less the pair's, so it's positive where they attract. At a fixed charge the parts share it in the cheapest way that their counted states allow, which may leave a hole (h⁺) or an electron (e⁻) to the crystal. At a given Fermi level each has its own stable charge, and electrons come and go at that level. A neutral defect is the lowest of its neutral state and its charged ones with their carriers given to the crystal, at the band's edge or self-trapped. Each charge has the lowest sites, shape and spin that were found for it, so a level may join states on unlike sites. Levels are thermodynamic. Stable charges, structures and unlabelled values are HSE06's. A level at or just beyond an edge is of a localised state, and may lie inside the real gap, above all where HSE06's is too narrow. Another functional's values are for the same charges, from its own valence band, and may lie outside its own gap. They're left out where no such state was obtained in it, or its lowest isn't counted. A state isn't counted if a carrier has over 30% of its weight spread on the far half of the atoms, so shallow, hydrogen-like levels are missing, and such a donor or acceptor shows as charged across the gap. Nor is one in which the host breaks down at an extreme charge, by joining its anions with more holes than the parts bring or by further atoms leaving their sites, though most that have a milder charge's shape do count, as do most pairs with v_O at +2. Such states weren't searched in full. A state's energy is its cell's less the perfect cell's, with its electrons exchanged at the valence band's top and no reservoir for its atoms. Its nearest atoms are in Å from its middle. An atom's moment is the spin in its share of the cell, which can be a neighbour's dangling bond's. A small v is a vacancy.", "notes_with_values_in_HSE06_unless_they_name_another_method": [], "band_gap_eV": {"HSE06": 0.63, "r2SCAN": 0.29}, "binding_energies": {"at_fixed_charge": [{"reaction": "C_As(-1) + H_i(+1) → C_As–H_i(0)", "binding_eV": {"HSE06": 1.48, "r2SCAN": 1.41, "r2SCAN_in_the_large_cell": 1.39}}], "by_fermi_level_in_HSE06": [{"fermi_level": "the valence band's top", "reaction": "C_As(-1) + H_i(+1) → C_As–H_i(0)", "binding_eV": {"HSE06": 1.48}}, {"fermi_level": "mid-gap", "reaction": "C_As(-1) + H_i(+1) → C_As–H_i(0)", "binding_eV": {"HSE06": 1.48}}, {"fermi_level": "the conduction band's bottom", "reaction": "C_As(-1) + H_i(+1) → C_As–H_i(0)", "binding_eV": {"HSE06": 1.48}}], "between_neutral_defects_in_HSE06": {"binding_eV": {"HSE06": 2.11}, "with_their_carriers_in_the_crystal": ["C_As(-1)", "H_i(+1)"]}}, "stable_charges_in_HSE06": [0], "charge_transition_levels": [], "parts_alone": {"C_As": {"stable_charges_in_HSE06": [-1], "charge_transition_levels": []}, "H_i": {"stable_charges_in_HSE06": [1], "charge_transition_levels": []}}, "states": [{"method": "HSE06, with r²SCAN's change to the finer mesh in its energy", "charge": 0, "stable_for_fermi_levels_eV": [0.0, 0.63], "net_spin_μB": 0, "structure": "One C lies 0.42 Å from a 4-fold site of As, with 1 H at 1.10 Å, 1 Ga at 2.00 Å and 2 In at 2.20 Å. One H lies between the sites, with 1 C at 1.10 Å, 2 Ga at 2.41 to 2.50 Å and 2 In at 2.70 to 2.71 Å. Those two atoms are 1.10 Å apart.", "energy_eV": {"HSE06": 4593.002}, "of_which_Kumagai_Oba_correction_eV": 0, "nearest_atoms": ["C -0.43 0.00 -0.34", "H 0.43 0.00 0.34", "Ga -2.00 0.00 0.90", "In -0.18 1.81 -1.58", "In -0.19 -1.80 -1.58", "Ga 2.53 0.01 1.52", "As 2.03 -2.10 2.60", "As 2.03 2.11 2.61"], "next_state_found": {"method": "HSE06, with r²SCAN's change to the finer mesh in its energy", "higher_by_eV": {"HSE06": 0.08}, "net_spin_μB": 0, "structure": "One C lies on a 4-fold site of As, with 1 H at 1.10 Å, 2 Ga at 2.04 Å and 1 In at 2.23 Å. One H lies between the sites, with 1 C at 1.10 Å, 1 In at 2.34 Å and 2 Ga at 2.52 Å. Those two atoms are 1.10 Å apart."}}], "search": {"charges_tried": [-2, -1, 0, 1, 2], "r2SCAN_relaxations_in_the_small_cell": 313, "r2SCAN_relaxations_in_the_main_cell": 27, "HSE06_relaxations": 3}, "host_crystal": {"lattice": "relaxed in r²SCAN", "primitive_cell_Å": ["4.1527 0.0000 0.0000", "0.0000 4.1527 0.0000", "0.0000 0.0000 5.9236"], "atoms_Å": ["In 0.0000 0.0000 0.0000", "Ga 2.0764 2.0764 2.9618", "As 0.0000 2.0764 1.5987", "As 2.0764 0.0000 4.3249"], "static_permittivity_in_r2SCAN_xx_yy_zz": [13.7, 13.7, 13.3], "supercells": {"small": {"atoms": 64, "nearest_image_Å": 11.7}, "main": {"atoms": 216, "nearest_image_Å": 17.6, "matrix": [[3, -3, 0], [3, 3, 0], [0, 0, 3]], "k_point": [0.23, -0.23, -0.25]}, "large": {"atoms": 408, "nearest_image_Å": 24.2}}}, "run_times": ["search of many r²SCAN relaxations, four at a time, in the small cell, 9 runs (64 to 65 atoms): 1,608 to 2,916 s each on 16 vCPUs (AMD EPYC, Intel Xeon).", "r²SCAN relaxation, in the main cell, 28 runs: 7 to 17 s each on one H100.", "HSE06 band edges, in the primitive cell (4 atoms): 13 s on 32 vCPUs (AMD EPYC).", "r²SCAN band edges, in the primitive cell, 2 runs (4 atoms): 5 to 14 s each on 32 vCPUs (AMD EPYC).", "HSE06 relaxation, in the main cell, 4 runs: 20 to 22 s each on one H100.", "r²SCAN single point, in the main cell on 2×2×2 k-points, 12 runs: 12 to 24 s each on one H100.", "r²SCAN single point, in the main cell, 2 runs: 5 to 6 s each on one H100.", "r²SCAN relaxation, in the large cell, 2 runs: 15 to 21 s each on one H100."]}